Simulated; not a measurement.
{"title": "On LiF(100), AlCl₃ hands one Cl to one Li atom, and leaves with one of the surface's halogen atoms", "sort": "barrier of a ligand exchange", "process": "A model of a step in thermal atomic layer etching. Materials and reagents are varied systematically, so this pair needn't be a known or workable etch.", "equation": "F* + AlCl₃ → Cl* + AlFCl₂", "notation": "A star marks what is bound to the surface. Each gas is the one written molecule, though some would condense or form dimers, as those of Al and Ga do strongly.", "surface": "LiF(100). The reacting atom is one of the top Li atoms, chosen for its low coordination. It starts with 5 F as neighbours, of which no F is terminal. Only paths that hand the ligand to that atom were searched.", "series": [{"series": "On fluorides and fluorinated surfaces, AlCl₃ hands one Cl to a metal atom, and leaves with one of the surface's halogen atoms", "what_changes": "the surface", "here": "LiF(100)"}, {"series": "On LiF(100), a reagent hands one Cl to one Li atom, and leaves with one of the surface's halogen atoms", "what_changes": "the reagent", "here": "AlCl₃"}, {"series": "On LiF(100), MCl₃ hands one Cl to one Li atom, and leaves with one of the surface's halogen atoms", "what_changes": "the central atom M", "here": "Al"}, {"series": "On LiF(100), a compound of Al hands one Cl to one Li atom, and leaves with one of the surface's halogen atoms", "what_changes": "the ligands that stay", "here": "AlCl₃"}, {"series": "On LiF(100), AlL₃ hands one L to one Li atom, and leaves with one of the surface's halogen atoms", "what_changes": "the ligand L", "here": "Cl"}], "method": {"slab": "The slab was cut from the crystal, at r²SCAN+rVV10's lattice, as a stoichiometric and nonpolar one whose ending the learned potential PET-MAD chose. Both its sides were relaxed in r²SCAN+rVV10 before its lowest atoms were held. For this record DFT relaxed all but the 60 held atoms of the slab's 150 (Li₇₅F₇₅), in a periodic cell of 11.58 by 11.58 Å at 118° (1.18 nm²) that is 25 Å high.", "dft": "Plane-wave PAW DFT, with a cutoff of 570 eV (around which the plane waves fade out), the Γ point alone, Gaussian smearing of 0.02 eV and a dipole correction. Each gas is one molecule in a box, at the same cutoff. Structures were converged on r²SCAN+rVV10's own forces, to 0.03 eV/Å unless a doubt says otherwise, by our optimiser, in which a learned potential only chooses the next point. Each energy is then a single point with a search for lower electronic states, magnetic ones included. The values in HSE06-D3(BJ), rev-vdW-DF2, RPBE and ωB97M-V are such single points on r²SCAN+rVV10's structures, and not those methods' own minima or saddles. RPBE has no dispersion term, so can put a state that dispersion binds, as it does a large adsorbed molecule, far too high.", "search": "Paths were searched with the potential PET-MAD (PET-MAD-S 1.6, learned from r²SCAN without spin), with D3(BJ) added. From 48 choices of reacting atoms it relaxed 194 poses with the bonds half made, tried to climb from 23 of them to saddles, and drove the bonds from 20 other starts, and found 41 paths, repeats included. The choices were of these sorts: Al goes to a bridging F of the same Li atom; Al goes to a bridging F that isn't bonded to that Li atom. One of the lowest paths was then tried in DFT. Each saddle has a negative curvature in DFT, and was followed down on both sides. A lower path, or another reaction altogether, may exist. Any barrier between the gas and the path's start wasn't searched for in DFT. Where a path's products lie above its saddle, it was ranked mostly by their energy in the potential. The potential also searched for deeper bound states, from about 30 starts in which the ligand had already passed. In r²SCAN+rVV10, none had a rise to the products over 0.1 eV above the path's largest.", "zero_point_terms": "They are harmonic, from the vibrations of 14 atoms at and around the reacting bonds, with all the others held.", "warnings": "The optimiser's points go through the program's interface for dynamics, which can warn of a trajectory's energy whenever the search jumps to an unrelated structure. A real change of electronic state at a given structure shows against its single point, and is then listed as a doubt."}, "known_errors": ["This sort missed our check against the temperatures at which chlorosilanes begin to exchange Cl for F on fluoride powders, which tests only an order. Over 14 cases, the path's highest point over the free reagent in r²SCAN+rVV10 put 16 of 22 like pairs (73%) in the measured order, where the mark was 75% and chance gives 50%. No other reagent or sort of surface was tested. Si(CH₃)₄, which doesn't react, lay above SiCl₄ on 5 of the 5 fluorides that have both values, where the mark was 5 of 6. No single step's measured barrier was found.", "A search with twice the effort and another seed led DFT to a highest saddle or a product over 0.1 eV lower in 8 of 28 repeated cases (by up to 1.19 eV), and to another sort of outcome in 3. On bare oxides alone, it found a lower one in 4 of 7. A finer k-mesh changed 14 cases' energies by 0.003 eV on average (0.4% of their mean size), and by at most 0.01.", "Molecules and crystals passed our check of the changes between like cases, against measured or tabulated enthalpies, which include the vibrations that these energies lack. r²SCAN+rVV10's mean errors, with their shares of the enthalpies' mean size, were 0.17 eV (5%) for 19 sublimations of halides, 0.10 eV (9%) for 13 gaseous dimers and adducts, 0.31 eV (33%) for 9 gas reactions that each exchange two to four F for Cl (half of it from InF₃ alone) and 0.33 eV (35%) for 4 reactions that form gaseous acetylacetonates. In the first two groups its values mostly lie above the enthalpies. On r²SCAN+rVV10's structures the four shares were 4, 8, 50 and 52% in HSE06-D3(BJ); 11, 10, 39 and 46% in rev-vdW-DF2; 43, 42, 41 and 53% in RPBE; 4, 5, 35 and 24% in ωB97M-V.", "Energies are electronic ones, extrapolated to no smearing, with no zero-point, thermal or entropy terms and no spin–orbit coupling. They hold for this slab and coverage, and the slab's size wasn't varied for this case."], "reacting_bonds": {"site_and_mechanism": "Al goes to a bridging F of the same Li atom", "bonds_to_form": ["Cl154–Li52", "Al151–F123"], "bonds_to_break": ["Al151–Cl154"], "bonds_free_to_break_or_stay": ["F123–Li52"]}, "outcome": "One saddle was found on the path. The step's largest rise is from the path's start to the products apart.", "values": [{"quantity": "barrier", "definition": "The energy of the saddle less that of the path's start.", "eV": {"r²SCAN+rVV10": 0.94, "HSE06-D3(BJ)": 0.88, "rev-vdW-DF2": 0.92, "RPBE": 1.02, "ωB97M-V": 0.91}, "agreement": "The slab's 4 methods with dispersion span 0.06 eV, or 6% of r²SCAN+rVV10's value.", "zero_point_term_to_add_eV": {"r²SCAN+rVV10": 0.03}}, {"quantity": "saddle's energy from the gas", "definition": "The energy of the saddle less that of the reactants apart. It's negative where the saddle lies below the gas's level.", "eV": {"r²SCAN+rVV10": -0.94, "HSE06-D3(BJ)": -1.24, "rev-vdW-DF2": -0.68, "RPBE": 0.08, "ωB97M-V": -0.91}, "agreement": "The slab's 4 methods with dispersion agree on the sign, and span 0.56 eV, or 60% of r²SCAN+rVV10's value. RPBE, without dispersion, has the opposite sign to r²SCAN+rVV10.", "zero_point_term_to_add_eV": {"r²SCAN+rVV10": 0.07}}, {"quantity": "reverse barrier", "definition": "The energy of the saddle less that of the path's end.", "eV": {"r²SCAN+rVV10": 0.83, "HSE06-D3(BJ)": 0.82, "rev-vdW-DF2": 0.7, "RPBE": 0.65, "ωB97M-V": 0.81}, "agreement": "The slab's 4 methods with dispersion span 0.13 eV, or 16% of r²SCAN+rVV10's value.", "zero_point_term_to_add_eV": {"r²SCAN+rVV10": 0.0}}, {"quantity": "largest rise", "definition": "Each method's own largest rise from one state to a later one, between the reactants and the products, among the states that it calculated. In r²SCAN+rVV10 it's from the path's start to the products apart.", "eV": {"r²SCAN+rVV10": 1.94, "HSE06-D3(BJ)": 2.07, "rev-vdW-DF2": 1.72, "RPBE": 1.17, "ωB97M-V": 1.85}, "agreement": "The slab's 4 methods with dispersion span 0.35 eV, or 18% of r²SCAN+rVV10's value.", "zero_point_term_to_add_eV": {"r²SCAN+rVV10": -0.03}}, {"quantity": "adsorption energy", "definition": "The energy of the path's start less that of the reactants apart. It's negative where the gas binds. That state is a chemically bound adduct, with Al151–F123 formed. Only places near the reacting sites were searched.", "eV": {"r²SCAN+rVV10": -1.88, "HSE06-D3(BJ)": -2.12, "rev-vdW-DF2": -1.6, "RPBE": -0.93, "ωB97M-V": -1.82}, "agreement": "The slab's 4 methods with dispersion agree on the sign, and span 0.52 eV, or 28% of r²SCAN+rVV10's value. RPBE, without dispersion, has the same sign as r²SCAN+rVV10.", "zero_point_term_to_add_eV": {"r²SCAN+rVV10": 0.04}}, {"quantity": "reaction energy", "definition": "The energy of the products apart less that of the reactants apart. It's negative where the step releases energy. The surface after was relaxed from this path's end, and may not be in its lowest form.", "eV": {"r²SCAN+rVV10": 0.06, "HSE06-D3(BJ)": -0.06, "rev-vdW-DF2": 0.12, "RPBE": 0.24, "ωB97M-V": 0.03}, "agreement": "The slab's 4 methods with dispersion disagree on the sign, and span 0.18 eV. RPBE, without dispersion, has the same sign as r²SCAN+rVV10.", "zero_point_term_to_add_eV": {"r²SCAN+rVV10": 0.0}}, {"quantity": "reaction energy before anything leaves", "definition": "The energy of the path's end less that of the reactants apart.", "eV": {"r²SCAN+rVV10": -1.78, "HSE06-D3(BJ)": -2.06, "rev-vdW-DF2": -1.38, "RPBE": -0.57, "ωB97M-V": -1.73}, "agreement": "The slab's 4 methods with dispersion agree on the sign, and span 0.68 eV, or 38% of r²SCAN+rVV10's value. RPBE, without dispersion, has the same sign as r²SCAN+rVV10.", "zero_point_term_to_add_eV": {"r²SCAN+rVV10": 0.06}}, {"quantity": "desorption energy of what leaves", "definition": "The energy of the products apart less that of the path's end. It includes the surface's relaxation afterwards, and no barrier to it was searched for.", "eV": {"r²SCAN+rVV10": 1.84, "HSE06-D3(BJ)": 2.0, "rev-vdW-DF2": 1.5, "RPBE": 0.8, "ωB97M-V": 1.75}, "agreement": "The slab's 4 methods with dispersion agree on the sign, and span 0.50 eV, or 27% of r²SCAN+rVV10's value. RPBE, without dispersion, has the same sign as r²SCAN+rVV10.", "zero_point_term_to_add_eV": {"r²SCAN+rVV10": -0.06}}], "notes": ["The potential also found a route to the products apart with no saddle, whose top it puts at +0.0 eV, so the gas may be able to leave without crossing this one.", "The bond Al151–F123 is already made at the path's start, so the reagent is chemically bound there, and any barrier to that bond's forming is unknown.", "No rate is given, since the barrier or the vibrations that were calculated don't support one."], "states": {"about": "All of these are r²SCAN+rVV10's, unless a key names another method. An atom's number is its place in the cell, and a bonded neighbour is any atom within about 1.3 times the sum of the covalent radii, which at a saddle can be a mere contact. Energies count from the surface before the step, with any arriving gas far away. An imaginary wavenumber is from DFT's curvature along a direction that the optimiser's model gave, so its size is a lower limit. A slab's gap and edges are those of the whole thin slab at its k-points, surface states and underside included, so they aren't the material's own. Where a molecule has no bound empty level, its LUMO is a state of its box. The dipole is the whole cell's, and is positive where its positive end is on top. A bond is called parted once it's over a fifth longer than at first, so its atoms can still be bonded neighbours.", "in_order": [{"state": "the surface before the step", "is": "a minimum", "lengths_Å": {"F123–Li52": 1.99}, "bonded_neighbours_Å": {"Li52": "F110 1.95, F129 1.99, F124 1.99, F122 1.99, F123 1.99", "F123": "Li62 1.98, Li56 1.99, Li52 1.99, Li53 1.99, Li54 2.00"}, "bader_charges_e": {"Li52": 0.92, "F123": -0.91}, "gap_eV": {"r²SCAN+rVV10": 7.77, "HSE06-D3(BJ)": 8.75}, "band_edges_from_the_vacuum_eV": {"r²SCAN+rVV10": {"highest_filled": -8.18, "lowest_empty": -0.41}, "HSE06-D3(BJ)": {"highest_filled": -9.27, "lowest_empty": -0.53}}, "dipole_e_Å": -0.02}, {"state": "the arriving gas", "is": "a molecule of AlCl₃", "lengths_Å": {"Al151–Cl154": 2.07}, "bonded_neighbours_Å": {"Al151": "Cl153 2.07, Cl154 2.07, Cl152 2.07", "Cl154": "Al151 2.07"}, "bader_charges_e": {"Al151": 2.44, "Cl154": -0.81}, "homo_lumo_gap_eV": {"r²SCAN+rVV10": 6.51, "HSE06-D3(BJ)": 7.14}}, {"state": "the path's start", "is": "a minimum", "energy_eV": -1.88, "lengths_Å": {"Cl154–Li52": 3.39, "Al151–F123": 1.77, "Al151–Cl154": 2.11, "F123–Li52": 2.22}, "bonded_neighbours_Å": {"Li52": "F122 1.87, F129 1.97, F110 1.97, F124 1.98, F123 2.22", "F123": "Al151 1.77, Li53 2.21, Li52 2.22, Li56 2.22, Li62 2.25", "Al151": "F123 1.77, Cl154 2.11, Cl152 2.12, Cl153 2.12", "Cl154": "Al151 2.11"}, "bader_charges_e": {"Li52": 0.92, "F123": -0.93, "Al151": 2.5, "Cl154": -0.84, "sum over the atoms from the gas": -0.01}, "gap_eV": {"r²SCAN+rVV10": 6.45, "HSE06-D3(BJ)": 6.97}, "dipole_e_Å": -0.8, "other_bonds_since_the_reactants": "Li53–Cl153 and Li56–Cl152 formed, and Li54–F123 parted"}, {"state": "the saddle", "is": "a saddle", "energy_eV": -0.94, "lengths_Å": {"Cl154–Li52": 2.48, "Al151–F123": 1.8, "Al151–Cl154": 2.44, "F123–Li52": 3.29}, "angles_deg": {"Al151–Cl154–Li52": 110, "F123–Li52–Cl154": 54, "Cl154–Al151–F123": 79, "Li52–F123–Al151": 100}, "imaginary_wavenumber_per_cm": 47, "bonded_neighbours_Å": {"Li52": "F122 1.87, F129 2.00, F124 2.04, F110 2.24, Cl154 2.48", "F123": "Al151 1.80, Li56 1.83, Li53 1.83", "Al151": "F123 1.80, F126 1.82, Cl152 2.13, Cl153 2.14, Cl154 2.44", "Cl154": "Al151 2.44, Li52 2.48, Li62 2.49"}, "bader_charges_e": {"Li52": 0.92, "F123": -0.93, "Al151": 2.53, "Cl154": -0.86}, "gap_eV": {"r²SCAN+rVV10": 5.61, "HSE06-D3(BJ)": 6.12}, "dipole_e_Å": -1.11, "other_bonds_since_the_reactants": "Li62–Cl154 and F126–Al151 formed, and Li53–F126, Li54–F123, Li55–F126, Li56–F126 and Li62–F123 parted"}, {"state": "the path's end", "is": "a minimum", "energy_eV": -1.78, "lengths_Å": {"Cl154–Li52": 2.32, "Al151–F123": 1.77, "Al151–Cl154": 3.8, "F123–Li52": 4.86}, "bonded_neighbours_Å": {"Li52": "F122 1.84, F110 1.98, F129 2.00, F124 2.11, Cl154 2.32", "F123": "Al151 1.77, Li70 2.14, Li49 2.15, Li56 2.34, Li53 2.45", "Al151": "F126 1.68, F123 1.77, Cl152 2.09, Cl153 2.12", "Cl154": "Li53 2.31, Li52 2.32, Li62 2.33, Li56 2.33, Li54 2.87"}, "bader_charges_e": {"Li52": 0.91, "F123": -0.93, "Al151": 2.54, "Cl154": -0.87}, "gap_eV": {"r²SCAN+rVV10": 6.07, "HSE06-D3(BJ)": 6.6}, "dipole_e_Å": -0.98, "other_bonds_since_the_reactants": "Li49–F123, Li49–Cl153, Li53–Cl154, Li54–Cl154, Li56–Cl154, Li62–Cl154, Li70–F123 and F126–Al151 formed, and Li49–F126, Li53–F123, Li53–F126, Li54–F123, Li55–F126, Li56–F126 and Li62–F123 parted"}, {"state": "the surface after the step", "is": "a minimum", "lengths_Å": {"Cl154–Li52": 2.37}, "bonded_neighbours_Å": {"Li52": "F122 1.88, F110 2.00, F129 2.04, F124 2.04, Cl154 2.37", "Cl154": "Li62 2.37, Li53 2.37, Li52 2.37, Li56 2.37"}, "bader_charges_e": {"Li52": 0.91, "Cl154": -0.88}, "gap_eV": {"r²SCAN+rVV10": 6.6, "HSE06-D3(BJ)": 7.15}, "band_edges_from_the_vacuum_eV": {"r²SCAN+rVV10": {"highest_filled": -7.43, "lowest_empty": -0.84}, "HSE06-D3(BJ)": {"highest_filled": -8.09, "lowest_empty": -0.95}}, "dipole_e_Å": -0.29, "other_bonds_since_the_reactants": "Li53–Cl154, Li56–Cl154 and Li62–Cl154 formed"}, {"state": "the leaving gas", "is": "a molecule of AlCl₂F", "lengths_Å": {"Al151–F123": 1.63}, "bonded_neighbours_Å": {"F123": "Al151 1.63", "Al151": "F123 1.63, Cl153 2.06, Cl152 2.06"}, "bader_charges_e": {"F123": -0.87, "Al151": 2.5}, "homo_lumo_gap_eV": {"r²SCAN+rVV10": 6.72, "HSE06-D3(BJ)": 7.36}}]}, "structures": {"about": "Positions in Å of the reacting groups and the atoms that hold them, with the vacuum along +z. The minima and saddles are r²SCAN+rVV10's. The slab is periodic in its plane, so two bonded atoms may be printed a cell apart.", "the path's start": "Li49 7.16 0.33 13.96; Li52 5.85 5.92 13.97; Li53 6.64 2.98 14.02; Li54 4.77 4.08 11.86; Li56 3.64 2.24 14.03; Li62 2.95 5.19 13.96; Li70 4.43 -0.36 13.96; F110 5.77 5.76 12.01; F122 6.82 7.52 13.98; F123 4.79 4.07 14.58; F124 7.48 4.79 13.96; F126 5.45 1.38 13.98; F129 4.09 6.79 13.94; Al151 4.86 3.85 16.34; Cl152 3.39 2.38 16.71; Cl153 6.82 3.13 16.68; Cl154 4.46 5.79 17.06", "the saddle": "Li49 7.21 0.23 14.23; Li52 5.84 5.96 14.26; Li53 6.85 3.18 13.85; Li54 4.77 4.08 11.87; Li56 3.37 2.30 13.85; Li62 2.96 5.22 14.23; Li70 4.43 -0.47 14.24; F110 5.78 5.75 12.03; F122 6.82 7.54 14.01; F123 5.10 2.76 14.20; F124 7.52 4.84 13.96; F126 5.62 0.73 15.28; F129 4.08 6.85 13.95; Al151 5.21 2.37 15.96; Cl152 3.37 1.75 16.85; Cl153 7.13 2.70 16.82; Cl154 4.61 4.73 16.03", "the path's end": "Li49 7.29 0.25 14.06; Li52 5.85 5.97 13.98; Li53 6.74 3.16 14.03; Li54 4.77 4.09 11.97; Li56 3.48 2.32 14.07; Li62 2.94 5.22 14.00; Li70 4.33 -0.57 14.08; F110 5.79 5.77 12.02; F122 6.82 7.54 13.97; F123 5.44 1.17 14.65; F124 7.61 4.81 13.95; F126 4.43 -0.75 16.03; F129 4.07 6.89 13.94; Al151 5.34 0.63 16.33; Cl152 4.31 1.96 17.57; Cl153 7.38 0.22 16.76; Cl154 4.79 4.09 14.84"}, "run_times": ["search for a molecule's low forms with the learned potential OrbMol-v2, 2 runs (4 atoms): 10 to 14 s each on 8 vCPUs (AMD EPYC).", "search for the step's paths with the learned potential PET-MAD and D3(BJ) (154 atoms): 3,783 s on 16 vCPUs (AMD EPYC).", "r²SCAN+rVV10 relaxation, with the learned potential PET-MAD choosing the steps, 7 runs (150 to 154 atoms): 24 to 186 s each on 16 vCPUs (AMD EPYC, Intel Xeon).", "r²SCAN+rVV10 single point, with a search for lower electronic states, 10 runs (150 to 154 atoms): 33 to 129 s each on 16 vCPUs (AMD EPYC, Intel Xeon).", "r²SCAN+rVV10 relaxation of a molecule in the DFT code, with the learned potential PET-MAD choosing the steps, 3 runs (4 atoms): 24 to 48 s each on 8 vCPUs (Intel Xeon).", "r²SCAN+rVV10 single point of a molecule in the DFT code, with a search for lower electronic states, 5 runs (4 atoms): 20 to 39 s each on 8 vCPUs (AMD EPYC, Intel Xeon).", "r²SCAN+rVV10 search for saddles and their ends in the DFT code, with the learned potential PET-MAD choosing the steps (154 atoms): 683 s on 16 vCPUs (Intel Xeon).", "rev-vdW-DF2 single point of a molecule in the DFT code, with a search for lower electronic states, 4 runs (4 atoms): 22 to 28 s each on 8 vCPUs (AMD EPYC, Intel Xeon).", "RPBE single point of a molecule in the DFT code, with a search for lower electronic states, 4 runs (4 atoms): 10 to 17 s each on 8 vCPUs (AMD EPYC, Intel Xeon).", "HSE06-D3(BJ) single point of a molecule in the DFT code, with a search for lower electronic states, 4 runs (4 atoms): 23 to 34 s each on 8 vCPUs (AMD EPYC, Intel Xeon).", "ωB97M-V single point of a molecule in the DFT code, with a search for lower electronic states, 4 runs (4 atoms): 54 to 80 s each on 8 vCPUs (AMD EPYC, Intel Xeon).", "rev-vdW-DF2 single point, with a search for lower electronic states, 3 runs (150 atoms): 28 to 60 s each on 16 vCPUs (AMD EPYC).", "RPBE single point, with a search for lower electronic states, 3 runs (150 atoms): 17 to 54 s each on 16 vCPUs (AMD EPYC, Intel Xeon).", "HSE06-D3(BJ) single point, with a search for lower electronic states (150 atoms): 15 s on one H100.", "ωB97M-V single point, with a search for lower electronic states (150 atoms): 19 s on one H100.", "rev-vdW-DF2 single points on 4 structures in the DFT code, with a search for lower electronic states (154 atoms): 273 s on 16 vCPUs (Intel Xeon).", "RPBE single points on 4 structures in the DFT code, with a search for lower electronic states (154 atoms): 192 s on 16 vCPUs (Intel Xeon).", "HSE06-D3(BJ) single points on 4 structures in the DFT code, with a search for lower electronic states (154 atoms): 64 s on one H100.", "ωB97M-V single points on 4 structures in the DFT code, with a search for lower electronic states (154 atoms): 82 s on one H100.", "r²SCAN+rVV10 force constants by finite differences in the DFT code, 5 runs (150 to 154 atoms): 599 to 1,351 s each on 16 vCPUs (Intel Xeon).", "r²SCAN+rVV10 force constants by finite differences in the DFT code, 2 runs (4 atoms): 134 to 138 s each on 8 vCPUs (Intel Xeon).", "search for bound states with the learned potential PET-MAD and D3(BJ) (154 atoms): 371 s on 16 vCPUs (AMD EPYC).", "HSE06-D3(BJ) single point, with a search for lower electronic states (150 atoms): 21 s on one H200.", "ωB97M-V single point, with a search for lower electronic states (150 atoms): 25 s on one H200.", "search for low forms with the learned potential PET-MAD and D3(BJ) (150 atoms): 1,852 s on 16 vCPUs (AMD EPYC).", "HSE06-D3(BJ) single point, with a search for lower electronic states (150 atoms): 218 s on 16 vCPUs (AMD EPYC).", "ωB97M-V single point, with a search for lower electronic states (150 atoms): 741 s on 16 vCPUs (AMD EPYC).", "r²SCAN+rVV10 relaxation of a molecule in the DFT code, with the learned potential OrbMol-v2 choosing the steps, 2 runs (4 atoms): 14 to 15 s each on 16 vCPUs (AMD EPYC)."]}